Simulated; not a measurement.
{"formula": "Y3MoC3", "space_group": "Cmcm", "property": "orbital make-up of the electronic states", "method": {"name": "r²SCAN, with Löwdin's projections of the states", "program": "our DFT code", "known_error": "In our tests on 61 crystals, our DFT code and VASP agreed within 0.05 eV on a centre and 1 point on a share nine times in ten, but another choice of orbitals often changes a share by 10 to 60% of itself, and typically moves a centre by 0.1 eV, or by 0.3 for an early metal's d and 0.7 for a metal's p."}, "notes": ["Our DFT code projects the states on free atoms' orbitals, made orthogonal by Löwdin's method, and our own script averages over energy, so counts and shares are approximate.", "A shell's centre is the mean energy of the middle 80% of its filled states, over all its element's atoms, and its marks are the means around their 10% and 90% points. Its count includes its share of the bonds, so a formally empty shell has one too.", "Energies are from the Fermi level, and states are counted down to −17 eV. A shell may have gaps between its marks, so its centre is a mean and needn't be a level. Weight in a distant band can pull a mark far out, and the centre too.", "Densities of states are of both spins, and are converged to about 5%, except beside narrow peaks and in dips. Those at the Fermi level are averaged over about 0.1 eV, so beside a steep edge they take in its tail.", "The rest of the states lies in shells that aren't named, such as most elements' outer s, or in no orbital, as between the atoms. Most metals' empty p shells aren't projected on, so their neighbours' counts and shares take in part of that weight.", "The d shell of Y is wide enough to take in part of the neighbours' states, so its weight in the filled states and at the Fermi level can be too high."], "caution": "The crystal's structure or ground state is in some doubt; see the notes after the results.", "values": {"filled_shells": {"Y 4d": {"electrons_per_atom": 1.8, "centre_eV": null, "lower_mark_eV": null, "upper_mark_eV": -0.6}, "Mo 4d": {"electrons_per_atom": 4.9, "centre_eV": null, "lower_mark_eV": null, "upper_mark_eV": -1.3}, "C 2p": {"electrons_per_atom": 3.3, "centre_eV": -2.48, "lower_mark_eV": -3.9, "upper_mark_eV": -1.3}}, "states_at_the_fermi_level_per_eV_per_atom": 0.34, "mean_states_per_eV_per_atom_in_ranges_from_the_fermi_level": {"−1.5 to 0 eV": 0.4, "−0.3 to 0 eV": 0.39, "0 to 0.3 eV": 0.31, "0 to 1.5 eV": 0.41}, "shares_at_the_fermi_level_percent": {"Y 4d": 65, "Mo 4d": 16, "C 2p": 11, "the rest": 9}, "states_at_the_fermi_level_per_eV_per_atom_of_its_element": {"Y 4d": 0.51, "Mo 4d": 0.38, "C 2p": 0.087}}, "structure": {"cell": {"a": 8.82, "b": 10.583, "c": 5.161}, "sites": [["Y", "4c", 0, 0.1105, 0.25], ["Y", "8g", 0.2157, 0.3838, 0.25], ["Mo", "4c", 0, 0.6917, 0.25], ["C", "4c", 0, 0.8757, 0.25], ["C", "8g", 0.2056, 0.6198, 0.25]], "relaxed_in": "r²SCAN", "starting_structure": "a calculated one from the Alexandria database"}, "ground_state": {"method": "r²SCAN", "program": "our DFT code", "energy_above_hull_meV_per_atom": 0, "magnetic_order": "ferromagnetic", "kind_of_order_is_decided_in_this_method": false}, "notes_on_the_results": {"notes": ["Part of Y 4d lies far down, among the s bands, which pull its lower mark down to −8.6 eV, and can pull its centre too, which comes out at −2.71 eV, so neither is given as a value.", "Part of Mo 4d lies far down, among the s bands, which pull its lower mark down to −7.1 eV, and can pull its centre too, which comes out at −2.93 eV, so neither is given as a value.", "Within 1.5 eV of the Fermi level the density of states, per eV and atom and averaged over about 0.1 eV, is highest (1.21) at the lower end of that range. Within 1.5 eV of the Fermi level it is lowest (0.055) at −0.60 eV.", "The remaining notes are on the crystal's structure and ground state.", "The magnetic order is undecided, since a rougher run with opposed spins, which are slight within the atomic spheres, ended near or below parallel spins and wasn't followed up. DFT often gives a metal weak moments that the real one lacks, so this one's may not be real."]}, "run_times": {"this_property": ["Our DFT code, r²SCAN single point with density of states (14 atoms, 252 k-points, 1,300-point k-mesh for the density of states, spin-polarised): 74 s on 16 vCPUs (AMD EPYC)."]}}